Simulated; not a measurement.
{"formula": "GeSi7", "space_group": "P-43m", "property": "refractive index and optical absorption", "method": {"name": "r²SCAN by independent particles, moved to HSE06's gap, without excitons, local fields, phonons or spin–orbit coupling", "program": "dft", "known_error": "In our tests on 54 crystals with direct gaps over 1.2 eV, it missed the refractive index measured below the gap by 3% on average, while Abbe numbers were about a quarter too high, and absorption near the edge was often only half the measured."}, "caution": "Some of these results are doubtful; see the notes after them.", "structure": {"cell": {"a": 5.469}, "sites": [["Ge", "1a", 0, 0, 0], ["Si", "3c", 0, 0.5, 0.5], ["Si", "4e", 0.2524, 0.2524, 0.2524]], "relaxed_in": "r²SCAN", "starting_structure": "a calculated one from the Materials Project"}, "values": {"refractive_index_at_long_wavelengths": 3.36, "electronic_permittivity": 11.3, "refractive_index_at_589_nm": 3.79, "abbe_number": null, "onset_of_direct_absorption_at_1_per_μm_eV": 2.89, "onset_above_band_gap_eV": 1.92, "onset_of_direct_absorption_at_10_per_μm_eV": 3.17, "direct_absorption_at_589_nm_per_μm": 0.26, "efficiency_of_an_ideal_solar_cell_0.5_μm_thick_by_direct_absorption_percent": 6.1}, "ground_state": {"method": "r²SCAN", "program": "dft", "energy_above_hull_meV_per_atom": 4, "magnetic_order": "none"}, "notes_on_the_results": {"notes": ["Every transition is moved up by 0.37 eV, which makes the least direct gap 0.97 eV, as in HSE06. That is also its band gap.", "The transition across r²SCAN's least direct gap, at Γ, is weak: its Kane energy 2|p|²/m is 0.11 eV, as a mean over polarisations. That is summed over the 3 transitions within about 0.03 eV of the lowest. The first transition at that point whose mean Kane energy is 1 eV or more lies 2.16 eV higher.", "Direct absorption that is under 1 per μm, but can still matter in a thick piece, begins at the least direct gap of 0.97 eV.", "Up to 8 eV, the mean ε₂, smoothed, has a peak of 46 at 4.5 eV.", "Light of 589 nm lies above the direct gap, so the index there is the real part of a complex one, which we haven't tested and which can change fast with the wavelength. The index rises by 0.4132 from 656 to 486 nm, for an Abbe number of 6.8, which doesn't count, since the crystal absorbs at or near those wavelengths.", "Sunlight (AM1.5G) offers 50.2 mA/cm² above the band gap of 0.97 eV, of which a film 500 nm thick on a mirror, with no reflection at its front, absorbs 10.5. With only the radiative loss of a perfect absorber with that gap, a film's efficiency would be 6.1%.", "The onsets share the error of HSE06's gap. In our tests on 27 semiconductors to which it gave under 1 eV, HSE06 missed the measured gap by 0.2 eV on average.", "The remaining notes are on the crystal's structure and ground state.", "At its size, the gap in r²SCAN is typically 20 to 40% too narrow, by our tests, and can be under half the real one."]}, "run_times": {"this_property": ["HSE06 single point with band energies (8 atoms, 5×5×5 k-mesh, bands at 1 k-point): 26 s on 16 vCPUs (AMD EPYC).", "r²SCAN single point with independent-particle optics, 2 runs (8 atoms, 256 k-points): 6 s (1 k-point for the optics, 12 empty bands) and 31 s (32 empty bands) on 4 vCPUs (AMD EPYC).", "Together these used 9.4 vCPU-minutes."]}}